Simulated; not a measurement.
{"formula": "Pb2OClF", "space_group": "Cmme", "property": "dielectric response", "method": {"name": "r²SCAN perturbation theory, at 0 K", "program": "dft", "known_error": "In our tests of r²SCAN on salts of Pb or Bi, without spin–orbit coupling, the static permittivity was typically 17% from the measured one and up to 68% (12 crystals), and no electronic permittivity under 10 was compared with a measurement."}, "notes": ["The indices and the reflectance, at normal incidence, hold well below the gap and above the vibrations, and the polarisability is by Clausius and Mossotti's relation. A single permittivity is a mean over directions, and the single index and the reflectance follow from the mean electronic permittivity. The principal indices are listed lowest first, and the birefringence is their spread.", "Tensors have x along a and y in the plane of a and b, and a Born tensor is that of the atom at its site's listed position, with a row for each direction of the field.", "The listed frequencies are harmonic, at Γ and transverse, with each degenerate set given once. Stability away from Γ wasn't calculated.", "The remaining notes are on the crystal's structure and ground state.", "The gap in r²SCAN is typically 20 to 30% too narrow, by our tests.", "With spin–orbit coupling a gap in r²SCAN is usually too narrow, so it needn't be nearer the real one than the gap without."], "structure": {"cell": {"a": 5.757, "b": 12.635, "c": 5.784}, "sites": [["Pb", "8m", 0, 0.1025, 0.2204], ["O", "4a", 0.25, 0, 0], ["Cl", "4g", 0, 0.25, 0.7845], ["F", "4b", 0.25, 0, 0.5]], "relaxed_in": "r²SCAN", "starting_structure": "a measured one from the Crystallography Open Database"}, "values": {"static_permittivity": 24.0, "electronic_permittivity": 4.41, "ionic_permittivity": 19.6, "refractive_index": 2.1, "principal_refractive_indices": [2.049, 2.117, 2.133], "birefringence": 0.084, "reflectance_below_the_gap": 0.126, "electronic_polarisability_Å3_per_formula_unit": 13.4, "static_permittivity_tensor": [[27.4, 0, 0], [0, 24.1, 0], [0, 0, 20.4]], "electronic_permittivity_tensor": [[4.55, 0, 0], [0, 4.48, 0], [0, 0, 4.2]], "born_charges_e": [{"site": "Pb", "mean": 3.1, "tensor": [[3.35, 0, 0], [0, 2.93, 0.23], [0, -0.07, 3.01]]}, {"site": "O", "mean": -2.62, "tensor": [[-3.27, 0, 0], [0, -2.63, 0], [0, 0, -1.96]]}, {"site": "Cl", "mean": -1.77, "tensor": [[-1.8, 0, 0], [0, -1.79, 0], [0, 0, -1.71]]}, {"site": "F", "mean": -1.81, "tensor": [[-1.63, 0, 0], [0, -1.44, 0], [0, 0, -2.36]]}], "infrared_active_frequencies_cm-1": [66, 75, 82, 91, 99, 134, 172, 190, 287, 395, 417], "permittivity_that_each_adds": [0.04, 6.0, 5.48, 0.01, 3.64, 0.85, 0.01, 1.68, 1.28, 0.5, 0.08], "other_optical_frequencies_cm-1": [55, 64, 67, 82, 101, 110, 112, 128, 128, 145, 174, 184, 240, 323, 335, 453], "highest_polar_longitudinal_frequency_cm-1": 463}, "ground_state": {"method": "r²SCAN", "program": "dft", "energy_above_hull_meV_per_atom": 0, "magnetic_order": "none"}, "notes_on_the_results": {"notes": ["Of the 19.6 that the ions add to the mean permittivity, 6.00 comes from the vibration at 75 cm⁻¹ (kinetic energy 85% Cl and 12% Pb), 5.48 from that at 82 cm⁻¹ (88% Cl) and 3.64 from that at 99 cm⁻¹ (84% Cl and 12% Pb). The polar vibrations' mean frequency, weighted by what each adds and taken over inverse squares, is 91 cm⁻¹.", "The lowest optical vibration's kinetic energy is 100% Pb, and the highest one's 98% O.", "The structure's symmetry forbids piezoelectricity."]}, "run_times": {"this_property": ["r²SCAN DFPT Γ-point phonons, permittivity and Born charges with their ground state (10 atoms, 48 k-points, further k-points of its own for the field's response): 19 s on 16 vCPUs (AMD EPYC).", "r²SCAN DFPT Γ-point phonons with their ground state (10 atoms, 200 k-points): 30 s on 16 vCPUs (AMD EPYC).", "Together these used 13 vCPU-minutes."]}}